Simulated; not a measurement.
{"formula": "CaRuRhSi2", "space_group": "I-4m2", "property": "Mössbauer parameters", "of": {"nucleus": "99Ru"}, "method": {"name": "r²SCAN", "program": "dft", "known_error": "In our tests its isomer shifts missed 11 measured ones by 0.06 mm/s on average, of a range of 1.9."}, "notes": ["The parameters are for atoms at rest. Velocities are for the γ ray of 89.4 keV. The coupling is eQVzz, for the excited level's tabulated quadrupole moment Q of +231 mb (Stone, IAEA, INDC(NDS)-0833, 2021).", "The isomer shift is against Ru metal, from the density at the nucleus by a straight line that is fitted to the measured shifts of 11 sites. Four of those are complex ions, which we calculated in salts of our own choice. We haven't compared this nucleus's calculated couplings with measured ones."], "values": {"sites": {"Ru": {"isomer_shift_mm_per_s": -0.33, "quadrupole_coupling_mm_per_s": 0.29, "Vzz_1e21_V_per_m2": 3.71, "asymmetry": 0, "Vzz_axis": "along c"}}}, "structure": {"cell": {"a": 4.138, "c": 9.771}, "sites": [["Ca", "2a", 0, 0, 0], ["Ru", "2c", 0, 0.5, 0.25], ["Rh", "2d", 0, 0.5, 0.75], ["Si", "4e", 0, 0, 0.3678]], "relaxed_in": "r²SCAN", "starting_structure": "a calculated one from the Open Quantum Materials Database"}, "ground_state": {"method": "r²SCAN", "program": "dft", "energy_above_hull_meV_per_atom": 0, "magnetic_order": "none"}, "notes_on_the_results": {"notes": ["By Löwdin's projections, Ru's d orbitals hold 7.59 electrons, and dxy + dx²−y² − (dxz + dyz)/2 − dz² is −0.23, with z along the axis of Vzz. These counts move charge from anions to cations, so they compare only between sites with like neighbours, and to about 0.03 electron. A positive imbalance makes Vzz more positive, but uneven p orbitals, which aren't counted, often outweigh it."]}, "run_times": {"this_property": ["r²SCAN single point with electric field gradients, 2 runs (5 atoms): 16 s (2,025 k-points) and 32 s (4,800 k-points) on 4 vCPUs (AMD EPYC).", "r²SCAN single point (5 atoms, 1,125 k-points): 13 s on 4 vCPUs (AMD EPYC).", "Together these used 4.1 vCPU-minutes."]}}